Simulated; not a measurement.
{"film": "amorphous In–Ga–Zn oxide (In:Ga:Zn = 2:3:1)", "defect": "an oxygen vacancy", "method": "Plane-wave PAW DFT in VASP 6.6.1, with the potentials In_d, Ga_d_GW, Zn, O and H, at 450 eV, in a periodic amorphous cell of about 72 metal atoms, made self-consistent at the one k-point (¼, ¼, ¼). Each run begins with a rough one in PBEsol, which in a charged cell gives a BRMIX warning, as it starts from neutral atoms. Every run is a single point at a structure that r²SCAN relaxed in our DFT code, in a cell that a learned potential had quenched. A defect's structure is a minimum from a search about one site. It needn't be the lowest there, nor its charge the stable one. The cell has one defect for about 100 O, and a uniform background cancels any charge. Its O are matched to the perfect film's by the least movement, which also names any vacant site, and a distance from the defect is from the nearest of that site and its H. r²SCAN and LAK are meta-GGAs, and HSE06 is a screened hybrid. A shift is a core electron's binding energy, as XPS sees it, less its element's mean in the perfect cell. An initial-state shift has no hole, and is that of the depth of r²SCAN's 1s level, for the metals too. A shift with the hole comes from the cost in total energy of taking an electron from one atom's O 1s, In 3d, Ga 2p or Zn 2p shell and out of the cell, while the valence electrons relax, without spin, and the atoms and the other core electrons are held. That cost less the 1s level's depth is set against its mean over eight O, or two atoms of that metal, drawn at random from the perfect cell, and the difference is added to the initial-state shift. A defect's cell is aligned with the perfect one on the levels of the half of the atoms that lie furthest from the defect. The atoms described are any hydroxyl's O, the nearest metal to any H on metal and, where electrons are trapped, the nearby metal or pair of metals whose spheres gain most s electrons in r²SCAN. Beside an H, those must also match the metals that hold the electrons in our DFT code. If that leaves no O or no metal, the most changed one is added, which is that within 4 Å whose 1s level the defect moves most, up or down. In, Ga and Zn count as bonded to O within 2.65, 2.35 and 2.5 Å, and to H within 2.45, 2.2 and 2.25, and H to O within 1.3. Sites with no such form, which can be most of them, give no value. Two sites that lead to one form count once, and a quantity is over those that have it in all its methods.", "film's_making": "The film is modelled by 8 cubic, periodic and stoichiometric cells of 174 atoms, with no surface and no hydrogen of their own. A learned potential cooled each from a melt, at 10 K/ps from 1,900 to 700 K, at no pressure. r²SCAN relaxed the cells to zero pressure, though a cube keeps a shear stress of about 1 GPa, and aged them: it put a vacancy (neutral, and +2) or a proton at each O, or a hydride beside each metal atom, relaxed, undid that and relaxed again, and kept any form that was over 0.04 eV lower with no O–O or metal–metal bond. A wider search can still find lower ones. A sputtered or ALD film isn't made so, and its structure may differ.", "known_errors": "An initial-state shift can have the wrong sign beside a defect: in our first 450 or so defects, r²SCAN's hole added 0.4 to 1.0 eV at a hydroxyl, and took 0.3 to 1.0 eV from a metal with trapped electrons, 0.2 ± 0.1 from a hydride's metal and 0.1 ± 0.2 from an O beside a vacancy. Beside a charged defect that was alone, with no free carriers, the shifts would be roughly 0.2 eV higher for each positive charge and lower for each negative one, which can be 100% of them, and that isn't added. The few drawn atoms leave the zero of the shifts with a hole unsure by about 0.04 eV, or 8% of a shift of 0.5 eV. In five defects' cells, a cutoff of 600 eV or four k-points moved r²SCAN's shifts by at most 0.01 eV, or 2% of their mean size. Between gases, such shifts were within about 5% of those of PySCF with all electrons, though each metal had only two or three gases. No larger cell was tried, and no second code has repeated a film.", "lab_check": "Against hydroxyls' measured O 1s shifts in eight crystalline hydroxides and oxyhydroxides, r²SCAN's were 14% (0.16 eV) off on average, mostly too small, which passes our bar of 25%. LAK's and HSE06's were 12% off. In amorphous InGaZnO₄, ZnGa₂O₄ and ZnAl₂O₄, seven separations of O 1s from a metal's line, less the same in that metal's own oxide, were 92% (0.23 eV) off in r²SCAN, which misses that bar, though the sources themselves scatter by 0.1 to 0.3 eV. The shifts of metal–metal bonds in GaSe and InSe had the right sign and were 33% too small, but are too few for a test. No shift at a vacancy or a hydride was checked.", "summary_of": "XPS shifts", "density_g/cm³": 5.81, "cells": 8, "the Ga 2p shift of a metal with a share of the trapped electrons at charge 0, with the hole, in eV": {"values": 32, "how_many_of_those_are_of_a_form_that": {"leaves a lasting rearrangement of the film": 4}, "mean": {"r²SCAN": -0.35, "LAK": -0.39, "HSE06": -0.38}, "standard_deviation": {"r²SCAN": 0.29, "LAK": 0.31, "HSE06": 0.3}, "least": {"r²SCAN": -1.04}, "most": {"r²SCAN": 0.1, "LAK": 0.12, "HSE06": 0.09}, "mean_by_the_atom's_neighbours,_or_for_a_hydroxyl's_H_by_its_O's": {"3 O (29 values)": {"r²SCAN": -0.34, "LAK": -0.38, "HSE06": -0.37}, "4 O (3 values)": {"r²SCAN": -0.44, "LAK": -0.5, "HSE06": -0.49}}}, "the Ga 2p shift of the most changed metal within 4 Å at charge +2, with the hole, in eV": {"values": 18, "how_many_of_those_are_of_a_form_that": {"leaves a lasting rearrangement of the film": 8, "lies over another that a wider search found at its site": 2}, "mean": {"r²SCAN": 0.37, "LAK": 0.36, "HSE06": 0.4}, "standard_deviation": {"r²SCAN": 0.37, "LAK": 0.37, "HSE06": 0.41}, "least": {"r²SCAN": -0.41, "LAK": -0.36, "HSE06": -0.44}, "most": {"r²SCAN": 1.05, "LAK": 0.99, "HSE06": 1.19}}, "the In 3d shift of a metal with a share of the trapped electrons at charge 0, with the hole, in eV": {"values": 26, "how_many_of_those_are_of_a_form_that": {"is shallow in r²SCAN, and may ionise in a larger cell": 1, "leaves a lasting rearrangement of the film": 2}, "mean": {"r²SCAN": -0.39, "LAK": -0.4, "HSE06": -0.44}, "standard_deviation": {"r²SCAN": 0.29, "LAK": 0.29, "HSE06": 0.32}, "least": {"r²SCAN": -1.17, "LAK": -1.16, "HSE06": -1.38}, "most": {"r²SCAN": 0.07, "LAK": 0.12, "HSE06": 0.05}, "mean_by_the_atom's_neighbours,_or_for_a_hydroxyl's_H_by_its_O's": {"3 O (8 values)": {"r²SCAN": -0.43, "LAK": -0.46, "HSE06": -0.48}, "4 O (13 values)": {"r²SCAN": -0.35, "LAK": -0.36, "HSE06": -0.4}, "5 O (5 values)": {"r²SCAN": -0.4, "LAK": -0.4, "HSE06": -0.47}}}, "the In 3d shift of the most changed metal within 4 Å at charge +2, with the hole, in eV": {"values": 14, "how_many_of_those_are_of_a_form_that": {"leaves a lasting rearrangement of the film": 5, "lies over another that a wider search found at its site": 4}, "mean": {"r²SCAN": 0.5, "LAK": 0.51, "HSE06": 0.56}, "standard_deviation": {"r²SCAN": 0.35, "LAK": 0.37, "HSE06": 0.38}, "least": {"r²SCAN": -0.25, "LAK": -0.27, "HSE06": -0.26}, "most": {"r²SCAN": 1.05, "LAK": 1.09, "HSE06": 1.18}, "mean_by_the_atom's_neighbours,_or_for_a_hydroxyl's_H_by_its_O's": {"4 O (4 values)": {"r²SCAN": 0.57, "LAK": 0.57, "HSE06": 0.66}, "5 O (9 values)": {"r²SCAN": 0.47, "LAK": 0.47, "HSE06": 0.52}}}, "the O 1s shift of the most changed O within 4 Å at charge +2, with the hole, in eV": {"values": 36, "how_many_of_those_are_of_a_form_that": {"leaves a lasting rearrangement of the film": 15, "lies over another that a wider search found at its site": 6}, "mean": {"r²SCAN": 0.4, "LAK": 0.41, "HSE06": 0.42}, "standard_deviation": {"r²SCAN": 0.49, "LAK": 0.49, "HSE06": 0.51}, "least": {"r²SCAN": -0.71, "LAK": -0.71, "HSE06": -0.73}, "most": {"r²SCAN": 1.34, "LAK": 1.38, "HSE06": 1.4}, "mean_by_the_atom's_neighbours,_or_for_a_hydroxyl's_H_by_its_O's": {"In2Ga (8 values)": {"r²SCAN": 0.02, "LAK": 0.03, "HSE06": 0.04}, "In2GaZn (5 values)": {"r²SCAN": 0.4, "LAK": 0.41, "HSE06": 0.42}, "InGa2 (7 values)": {"r²SCAN": 0.7, "LAK": 0.73, "HSE06": 0.73}, "InGa2Zn (4 values)": {"r²SCAN": 0.39, "LAK": 0.37, "HSE06": 0.4}}}, "the O 1s shift of the most changed O within 4 Å at charge 0, with the hole, in eV": {"values": 32, "how_many_of_those_are_of_a_form_that": {"is shallow in r²SCAN, and may ionise in a larger cell": 1, "leaves a lasting rearrangement of the film": 3}, "mean": {"r²SCAN": -0.15, "LAK": -0.16, "HSE06": -0.16}, "standard_deviation": {"r²SCAN": 0.54, "LAK": 0.55, "HSE06": 0.56}, "least": {"r²SCAN": -1.06}, "most": {"r²SCAN": 1.25, "LAK": 1.27, "HSE06": 1.3}, "mean_by_the_atom's_neighbours,_or_for_a_hydroxyl's_H_by_its_O's": {"In2Ga (6 values)": {"r²SCAN": -0.54, "LAK": -0.56, "HSE06": -0.56}, "In2GaZn (3 values)": {"r²SCAN": 0.07, "LAK": 0.06, "HSE06": 0.06}, "In3Zn (3 values)": {"r²SCAN": -0.43, "LAK": -0.46, "HSE06": -0.46}, "InGa2 (5 values)": {"r²SCAN": -0.19, "LAK": -0.21, "HSE06": -0.2}, "InGaZn (4 values)": {"r²SCAN": -0.46, "LAK": -0.48, "HSE06": -0.51}}}, "the Zn 2p shift of the most changed metal within 4 Å at charge +2, with the hole, in eV": {"values": 4, "how_many_of_those_are_of_a_form_that": {"leaves a lasting rearrangement of the film": 2}, "mean": {"r²SCAN": 0.41, "LAK": 0.41, "HSE06": 0.44}, "standard_deviation": {"r²SCAN": 0.41, "LAK": 0.42, "HSE06": 0.44}, "least": {"r²SCAN": 0.01, "LAK": -0.01, "HSE06": 0.01}, "most": {"r²SCAN": 0.9, "LAK": 0.94, "HSE06": 0.96}}, "the change from the perfect film in the mean initial-state shift of the O within 4 Å of the defect at charge +2, in eV": {"values": 36, "how_many_of_those_are_of_a_form_that": {"leaves a lasting rearrangement of the film": 15, "lies over another that a wider search found at its site": 6}, "mean": {"r²SCAN": 0.18}, "standard_deviation": {"r²SCAN": 0.15}, "least": {"r²SCAN": -0.16}, "most": {"r²SCAN": 0.46}}, "the change from the perfect film in the mean initial-state shift of the O within 4 Å of the defect at charge 0, in eV": {"values": 32, "how_many_of_those_are_of_a_form_that": {"is shallow in r²SCAN, and may ionise in a larger cell": 1, "leaves a lasting rearrangement of the film": 3}, "mean": {"r²SCAN": 0.02}, "standard_deviation": {"r²SCAN": 0.09}, "least": {"r²SCAN": -0.17}, "most": {"r²SCAN": 0.28}}, "the change from the perfect film in the number of the cell's O with an initial-state shift of over +0.8 eV at charge +2": {"values": 36, "how_many_of_those_are_of_a_form_that": {"leaves a lasting rearrangement of the film": 15, "lies over another that a wider search found at its site": 6}, "mean": {"r²SCAN": 1.22}, "standard_deviation": {"r²SCAN": 1.64}, "least": {"r²SCAN": -1.0}, "most": {"r²SCAN": 5.0}}, "the change from the perfect film in the number of the cell's O with an initial-state shift of over +0.8 eV at charge 0": {"values": 32, "how_many_of_those_are_of_a_form_that": {"is shallow in r²SCAN, and may ionise in a larger cell": 1, "leaves a lasting rearrangement of the film": 3}, "mean": {"r²SCAN": -0.06}, "standard_deviation": {"r²SCAN": 1.19}, "least": {"r²SCAN": -3.0}, "most": {"r²SCAN": 3.0}}}